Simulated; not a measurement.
{"formula": "CeMg2Si2", "space_group": "P4/mmm", "property": "a calculation that gave no result", "of": {"calculation": "magnetocrystalline anisotropy", "settings": {"functional": "r2SCAN", "self-consistent": false}}, "method": {"name": "magnetocrystalline anisotropy, for the crystal as relaxed in r²SCAN", "program": "dft"}, "notes": ["The remaining notes are on the crystal's structure and ground state.", "r²SCAN leaves the 4f electron of trivalent Ce at the Fermi level, which can make an insulator a metal. A partly filled 4f shell has several states in r²SCAN, and a calculation can end in one that is up to 0.1 eV per atom above the lowest.", "r²SCAN can give a metal moments that are too large, or that the real one lacks, and can choose the wrong order."], "structure": {"cell": {"a": 4.237, "c": 5.83}, "sites": [["Ce", "1a", 0, 0, 0], ["Mg", "2e", 0, 0.5, 0.5], ["Si", "2h", 0.5, 0.5, 0.197]], "relaxed_in": "r²SCAN", "starting_structure": "a calculated one from the Materials Project"}, "ground_state": {"method": "r²SCAN", "program": "dft", "energy_above_hull_meV_per_atom": 0, "magnetic_order": "antiferromagnetic"}, "notes_on_the_results": {"notes": ["The anisotropy is not settled, since the spins' response to spin–orbit coupling could not be solved."]}, "run_times": {"this_calculation": ["r²SCAN single point with force-theorem magnetic anisotropy, stopped by an error (10 atoms, 225 k-points, spin-polarised): 21 s on 16 vCPUs (AMD EPYC)."]}}